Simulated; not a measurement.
{"material": "CaZrO₃/KTaO₃ on NdScO₃(001)", "family": "junctions of perovskite oxides", "design": {"substrate": "NdScO3", "face": "001", "first": "CaZrO3", "second": "KTaO3"}, "junction": "CaZrO₃/KTaO₃ on NdScO₃(001)", "structure": "perovskite", "substrate": "NdScO₃", "face": "(001)", "method": {"program": "dft", "version": "0.2.0 for most permittivities and relaxations of superlattices", "settings": "PAW at 520 eV. Each layer is relaxed in r²SCAN as a strained bulk crystal. Its band edges are those of a dielectric-dependent hybrid, which is PBE0 with its share of exact exchange set once to the inverse of the layer's electronic permittivity in r²SCAN. r²SCAN adds the shifts from a finer k-mesh and from spin–orbit coupling. The potentials at the atoms of an r²SCAN superlattice line up the two layers, whose middles are held while the interfaces relax, and the barriers are the mean of its two interfaces'."}, "check_against_measurements": {"summary": "The barrier for holes was compared with five measured junctions (Schafranek et al., 2011; Treske et al., 2015; Baniecki et al., 2017; Kim et al., 2019; Hoffmann et al., 2026), which are too few for a verdict. Two of the five are photoemission values that their authors think 0.3 and 0.4 eV too small, and two more junctions were left out since laboratories disagree. Its mean error was 0.58 eV in a value, more than the measured values' mean size of 0.34 eV, and 0.43 eV in a change between two junctions, which beats predicting no change (0.73 eV) only through one of the five. Two barriers calculated as 1.1 eV were measured as 0.16 and 0.30 eV, and one calculated as −0.54 eV as 0.15 eV. HSE06, which hadn't been chosen beforehand, did better on the same five, with 0.37 eV in a value and 0.16 eV in a change. The barrier for electrons did worse than predicting no change, with a mean error of 1.2 eV on six junctions, whose values were derived from valence offsets and gaps, or from tunnelling fits that their authors call underestimates (Kim et al., 2017 and 2019; Cho et al., 2021). Alloys and the gaps are unchecked.", "properties": {"barrier for holes": {"bar": "missed, with too few cases, an error in a change of 0.43 eV, against a bar of 0.35 and 0.73 for predicting no change, and an error in a value of 0.58 eV, against a bar of 0.17", "least_change_taken_as_resolved": "0.75 eV"}}, "failed": {"barrier for electrons": "an error in a change of 0.83 eV, against a bar of 0.13 and 0.27 for predicting no change"}}, "warnings": "An alloy is one small ordered cell, the interfaces are undoped, and the atoms don't vibrate. Whether a layer could be grown, or would relax its strain, separate or take another structure, is untested. Each bulk layer keeps a centre of inversion, so a ferroelectric is calculated unpolarised. The superlattice's free planes can polarise. In five junctions with a titanate, barring their moves in the plane changed the r²SCAN line-up by up to 0.05 eV. Relaxed in the DFT code's r²SCAN, eleven alloys' lattice constants lay from 0.1% below to 0.8% above the interpolated ones, so an alloy's strains can be out by that much. Two B cations in equal amounts are in rock-salt order, whose gap may be far from a random alloy's. The layers share an AO plane at one interface and a BO₂ plane at the other, and the barriers are the mean of the two. Those planes leave no charge even where the cations' valences differ, so any electron gas is left out.", "definitions": "The barrier for electrons is the second layer's conduction edge less the first's, and that for holes is the first's valence edge less the second's. Of the four methods, the last is the result, and the only one that the check against measurements speaks of. The substrate only sets the lattice in the plane. Strain is positive under tension, against a lattice that in an alloy is interpolated linearly between calculated ones.", "barriers_from_the_first_layer_into_the_second_eV": {"r²SCAN": {"electrons": -1.779, "holes": -0.132}, "HSE06": {"electrons": -1.857, "holes": -0.166}, "dielectric-dependent hybrid": {"electrons": -1.946, "holes": -0.351}, "that hybrid with spin–orbit coupling": {"electrons": -2.088, "holes": -0.338}}, "calculated_alignment": "straddling (type I)", "layers": [{"material": "CaZrO₃", "is_an_ordered_model_of_an_alloy": false, "strains_along_the_cell_vectors_in_the_plane_percent": [0.21, 0.21], "principal_strains_in_the_plane_percent": [0.21, 0.21], "strain_along_the_growth_percent": -0.15, "mean_bonds_A": {"Zr–O": 2.101}, "mean_B_O_B_angles_degrees": {"in the plane": 146.4, "across the plane": 144.1}, "electronic_permittivity_r2scan": 4.26, "share_of_exact_exchange": 0.235, "orbitals_of_the_edges_r2scan": {"valence": {"O 2p": 0.99, "Zr 4p": 0.01}, "conduction": {"O 2p": 0.031, "Zr 4d": 0.968}}, "gap_eV": {"r²SCAN": 4.486, "HSE06": 5.548, "dielectric-dependent hybrid": 6.156, "that hybrid with spin–orbit coupling": 6.144}, "structure_before_relaxing_A": {"symbols": ["O", "O", "O", "O", "O", "O", "O", "O", "O", "O", "O", "O", "Zr", "Zr", "Zr", "Zr", "Ca", "Ca", "Ca", "Ca"], "cell": [[5.683, 0.0, 0.0], [0.0, 5.683, 0.0], [0.0, 0.0, 8.009835]], "positions": [[1.278675, 1.562825, -0.200246], [4.120175, 1.278675, 0.200246], [1.562825, 4.404325, -0.200246], [4.404325, 4.120175, 0.200246], [0.28415, 0.0, 2.002459], [2.55735, 2.8415, 2.002459], [1.278675, 1.562825, 4.205163], [4.120175, 1.278675, 3.804671], [1.562825, 4.404325, 4.205163], [4.404325, 4.120175, 3.804671], [-0.28415, 0.0, 6.007376], [3.12565, 2.8415, 6.007376], [0.0, 0.0, 0.0], [2.8415, 2.8415, 0.0], [0.0, 0.0, 4.004917], [2.8415, 2.8415, 4.004917], [2.8415, 0.0, 2.002459], [0.0, 2.8415, 2.002459], [2.8415, 0.0, 6.007376], [0.0, 2.8415, 6.007376]]}, "structure_after_relaxing_A": {"symbols": ["O", "O", "O", "O", "O", "O", "O", "O", "O", "O", "O", "O", "Zr", "Zr", "Zr", "Zr", "Ca", "Ca", "Ca", "Ca"], "cell": [[5.683, 0.0, 0.0], [0.0, 5.683, 0.0], [0.0, 0.0, 8.00757]], "positions": [[1.133335, 1.706855, 7.555542], [3.974835, 1.134645, 0.452028], [1.708165, 4.548355, 7.555542], [4.549665, 3.976145, 0.452028], [0.606034, 0.230436, 2.001893], [2.235466, 3.071936, 2.001893], [1.133335, 1.706855, 4.455813], [3.974835, 1.134645, 3.551757], [1.708165, 4.548355, 4.455813], [4.549665, 3.976145, 3.551757], [5.076966, -0.230436, 6.005678], [3.447534, 2.611064, 6.005678], [0.0, -0.0, 0.0], [2.8415, 2.8415, 0.0], [0.0, -0.0, 4.003785], [2.8415, 2.8415, 4.003785], [2.902697, -0.261112, 2.001893], [-0.061197, 2.580388, 2.001893], [2.780303, 0.261112, 6.005678], [0.061197, 3.102612, 6.005678]]}}, {"material": "KTaO₃", "is_an_ordered_model_of_an_alloy": false, "strains_along_the_cell_vectors_in_the_plane_percent": [0.71, 0.71], "principal_strains_in_the_plane_percent": [0.71, 0.71], "strain_along_the_growth_percent": -0.25, "mean_bonds_A": {"Ta–O": 2.003}, "mean_B_O_B_angles_degrees": {"in the plane": 180.0, "across the plane": 180.0}, "electronic_permittivity_r2scan": 4.93, "share_of_exact_exchange": 0.203, "orbitals_of_the_edges_r2scan": {"valence": {"O 2p": 1.0}, "conduction": {"Ta 5d": 1.0}}, "gap_eV": {"r²SCAN": 2.575, "HSE06": 3.524, "dielectric-dependent hybrid": 3.859, "that hybrid with spin–orbit coupling": 3.717}, "structure_before_relaxing_A": {"symbols": ["O", "O", "O", "O", "O", "O", "O", "O", "O", "O", "O", "O", "Ta", "Ta", "Ta", "Ta", "K", "K", "K", "K"], "cell": [[5.683, 0.0, 0.0], [0.0, 5.683, 0.0], [0.0, 0.0, 7.946252]], "positions": [[1.278675, 1.562825, -0.198666], [4.120175, 1.278675, 0.198666], [1.562825, 4.404325, -0.198666], [4.404325, 4.120175, 0.198666], [0.284136, 0.0, 1.986563], [2.557364, 2.8415, 1.986563], [1.278675, 1.562825, 4.171792], [4.120175, 1.278675, 3.77446], [1.562825, 4.404325, 4.171792], [4.404325, 4.120175, 3.77446], [-0.284136, 0.0, 5.959689], [3.125636, 2.8415, 5.959689], [0.0, 0.0, 0.0], [2.8415, 2.8415, 0.0], [0.0, 0.0, 3.973126], [2.8415, 2.8415, 3.973126], [2.8415, 0.0, 1.986563], [0.0, 2.8415, 1.986563], [2.8415, 0.0, 5.959689], [0.0, 2.8415, 5.959689]]}, "structure_after_relaxing_A": {"symbols": ["O", "O", "O", "O", "O", "O", "O", "O", "O", "O", "O", "O", "Ta", "Ta", "Ta", "Ta", "K", "K", "K", "K"], "cell": [[5.683, 0.0, 0.0], [0.0, 5.683, 0.0], [0.0, 0.0, 7.960002]], "positions": [[1.420887, 1.420616, 7.960367], [4.262387, 1.420884, -0.000365], [1.420613, 4.262116, 7.960367], [4.262113, 4.262384, -0.000365], [-6.5e-05, 0.000105, 1.990001], [2.841565, 2.841605, 1.990001], [1.420887, 1.420616, 3.979636], [4.262387, 1.420884, 3.980366], [1.420613, 4.262116, 3.979636], [4.262113, 4.262384, 3.980366], [5.683065, -0.000105, 5.970002], [2.841435, 2.841395, 5.970002], [0.0, 0.0, 0.0], [2.8415, 2.8415, 0.0], [-0.0, 0.0, 3.980001], [2.8415, 2.8415, 3.980001], [2.841745, -0.000433, 1.990001], [-0.000245, 2.841067, 1.990001], [2.841255, 0.000433, 5.970002], [0.000245, 2.841933, 5.970002]]}}], "superlattice": {"thicknesses_A": {"CaZrO₃": 22.0, "KTaO₃": 25.9}, "atoms_held": [1, 3, 6, 8, 11, 14, 17, 20, 23, 26, 29, 31, 34, 36, 39, 42, 45, 48, 51, 53, 56, 59, 63, 66, 70, 73, 76, 79, 82, 85, 89, 92, 95, 98, 102, 105, 108, 111, 115, 118], "structure_before_relaxing_A": {"symbols": ["O", "O", "O", "O", "O", "O", "O", "O", "O", "O", "O", "O", "O", "O", "O", "O", "O", "O", "O", "O", "O", "O", "O", "O", "O", "O", "O", "O", "O", "O", "O", "O", "O", "Zr", "Zr", "Zr", "Zr", "Zr", "Zr", "Zr", "Zr", "Zr", "Zr", "Zr", "Ca", "Ca", "Ca", "Ca", "Ca", "Ca", "Ca", "Ca", "Ca", "Ca", "Ca", "O", "O", "O", "O", "O", "O", "O", "O", "O", "O", "O", "O", "O", "O", "O", "O", "O", "O", "O", "O", "O", "O", "O", "O", "O", "O", "O", "O", "O", "O", "O", "O", "O", "O", "O", "O", "O", "O", "O", "Ta", "Ta", "Ta", "Ta", "Ta", "Ta", "Ta", "Ta", "Ta", "Ta", "Ta", "Ta", "Ta", "K", "K", "K", "K", "K", "K", "K", "K", "K", "K", "K", "K", "K"], "cell": [[5.683, 0.0, 0.0], [0.0, 5.683, 0.0], [0.0, 0.0, 47.890824]], "positions": [[1.133335, 1.706855, 47.438796], [1.133335, 1.706855, 7.555542], [1.133335, 1.706855, 15.563112], [3.974835, 1.134645, 8.459598], [3.974835, 1.134645, 16.467168], [1.708165, 4.548355, 47.438796], [1.708165, 4.548355, 7.555542], [1.708165, 4.548355, 15.563112], [4.549665, 3.976145, 8.459598], [4.549665, 3.976145, 16.467168], [0.606034, 0.230436, 2.001893], [0.606034, 0.230436, 10.009463], [0.606034, 0.230436, 18.017033], [2.235466, 3.071936, 2.001893], [2.235466, 3.071936, 10.009463], [2.235466, 3.071936, 18.017033], [1.133335, 1.706855, 4.455813], [1.133335, 1.706855, 12.463383], [1.133335, 1.706855, 20.470953], [3.974835, 1.134645, 3.551757], [3.974835, 1.134645, 11.559327], [3.974835, 1.134645, 19.566897], [1.708165, 4.548355, 4.455813], [1.708165, 4.548355, 12.463383], [1.708165, 4.548355, 20.470953], [4.549665, 3.976145, 3.551757], [4.549665, 3.976145, 11.559327], [4.549665, 3.976145, 19.566897], [5.076966, 5.452564, 6.005678], [5.076966, 5.452564, 14.013248], [3.447534, 2.611064, 6.005678], [3.447534, 2.611064, 14.013248], [3.447534, 2.611064, 22.020818], [0.0, 0.0, -0.0], [0.0, 0.0, 8.00757], [0.0, 0.0, 16.01514], [2.8415, 2.8415, 8.00757], [2.8415, 2.8415, 16.01514], [0.0, 0.0, 4.003785], [0.0, 0.0, 12.011355], [0.0, 0.0, 20.018925], [2.8415, 2.8415, 4.003785], [2.8415, 2.8415, 12.011355], [2.8415, 2.8415, 20.018925], [2.902697, 5.421888, 2.001893], [2.902697, 5.421888, 10.009463], [2.902697, 5.421888, 18.017033], [5.621803, 2.580388, 2.001893], [5.621803, 2.580388, 10.009463], [5.621803, 2.580388, 18.017033], [2.780303, 0.261112, 6.005678], [2.780303, 0.261112, 14.013248], [0.061197, 3.102612, 6.005678], [0.061197, 3.102612, 14.013248], [0.061197, 3.102612, 22.020818], [1.420887, 1.420616, 24.011183], [1.420887, 1.420616, 31.971185], [1.420887, 1.420616, 39.931187], [4.262387, 1.420884, 24.010453], [4.262387, 1.420884, 31.970455], [4.262387, 1.420884, 39.930457], [4.262387, 1.420884, 47.890459], [1.420613, 4.262116, 24.011183], [1.420613, 4.262116, 31.971185], [1.420613, 4.262116, 39.931187], [4.262113, 4.262384, 24.010453], [4.262113, 4.262384, 31.970455], [4.262113, 4.262384, 39.930457], [4.262113, 4.262384, 47.890459], [5.682935, 0.000105, 26.000819], [5.682935, 0.000105, 33.960821], [5.682935, 0.000105, 41.920823], [2.841565, 2.841605, 26.000819], [2.841565, 2.841605, 33.960821], [2.841565, 2.841605, 41.920823], [1.420887, 1.420616, 27.990454], [1.420887, 1.420616, 35.950456], [1.420887, 1.420616, 43.910458], [4.262387, 1.420884, 27.991184], [4.262387, 1.420884, 35.951186], [4.262387, 1.420884, 43.911188], [1.420613, 4.262116, 27.990454], [1.420613, 4.262116, 35.950456], [1.420613, 4.262116, 43.910458], [4.262113, 4.262384, 27.991184], [4.262113, 4.262384, 35.951186], [4.262113, 4.262384, 43.911188], [6.5e-05, 5.682895, 22.020818], [6.5e-05, 5.682895, 29.98082], [6.5e-05, 5.682895, 37.940822], [6.5e-05, 5.682895, 45.900824], [2.841435, 2.841395, 29.98082], [2.841435, 2.841395, 37.940822], [2.841435, 2.841395, 45.900824], [-0.0, 0.0, 24.010818], [-0.0, 0.0, 31.97082], [-0.0, 0.0, 39.930822], [2.8415, 2.8415, 24.010818], [2.8415, 2.8415, 31.97082], [2.8415, 2.8415, 39.930822], [2.8415, 2.8415, -0.0], [-0.0, 0.0, 27.990819], [-0.0, 0.0, 35.950821], [-0.0, 0.0, 43.910823], [2.8415, 2.8415, 27.990819], [2.8415, 2.8415, 35.950821], [2.8415, 2.8415, 43.910823], [2.841745, 5.682567, 26.000819], [2.841745, 5.682567, 33.960821], [2.841745, 5.682567, 41.920823], [5.682755, 2.841067, 26.000819], [5.682755, 2.841067, 33.960821], [5.682755, 2.841067, 41.920823], [2.841255, 0.000433, 22.020818], [2.841255, 0.000433, 29.98082], [2.841255, 0.000433, 37.940822], [2.841255, 0.000433, 45.900824], [0.000245, 2.841933, 29.98082], [0.000245, 2.841933, 37.940822], [0.000245, 2.841933, 45.900824]]}, "structure_after_relaxing_A": {"symbols": ["O", "O", "O", "O", "O", "O", "O", "O", "O", "O", "O", "O", "O", "O", "O", "O", "O", "O", "O", "O", "O", "O", "O", "O", "O", "O", "O", "O", "O", "O", "O", "O", "O", "Zr", "Zr", "Zr", "Zr", "Zr", "Zr", "Zr", "Zr", "Zr", "Zr", "Zr", "Ca", "Ca", "Ca", "Ca", "Ca", "Ca", "Ca", "Ca", "Ca", "Ca", "Ca", "O", "O", "O", "O", "O", "O", "O", "O", "O", "O", "O", "O", "O", "O", "O", "O", "O", "O", "O", "O", "O", "O", "O", "O", "O", "O", "O", "O", "O", "O", "O", "O", "O", "O", "O", "O", "O", "O", "O", "Ta", "Ta", "Ta", "Ta", "Ta", "Ta", "Ta", "Ta", "Ta", "Ta", "Ta", "Ta", "Ta", "K", "K", "K", "K", "K", "K", "K", "K", "K", "K", "K", "K", "K"], "cell": [[5.683, 0.0, 0.0], [0.0, 5.683, 0.0], [0.0, 0.0, 47.890824]], "positions": [[1.23718, 1.706076, 47.805623], [1.133335, 1.706855, 7.555542], [1.133832, 1.695973, 15.526693], [3.974835, 1.134645, 8.459598], [3.943807, 1.120689, 16.44225], [1.685284, 4.480766, 47.816798], [1.708165, 4.548355, 7.555542], [1.68708, 4.542728, 15.569492], [4.549665, 3.976145, 8.459598], [4.533313, 3.985797, 16.504824], [0.515185, 0.207181, 2.032718], [0.606034, 0.230436, 10.009463], [0.572675, 0.291924, 18.002313], [2.349361, 3.007476, 1.993586], [2.235466, 3.071936, 10.009463], [2.237727, 3.017683, 17.994218], [1.13676, 1.688368, 4.453384], [1.133335, 1.706855, 12.463383], [0.972776, 1.844861, 20.424899], [3.924393, 1.073523, 3.580159], [3.974835, 1.134645, 11.559327], [3.962189, 1.189205, 19.556919], [1.707068, 4.527318, 4.43135], [1.708165, 4.548355, 12.463383], [1.674515, 4.574194, 20.163568], [4.595563, 3.914601, 3.58142], [4.549665, 3.976145, 11.559327], [4.498382, 4.017413, 19.739369], [5.064515, 5.439573, 6.015769], [5.076966, 5.452564, 14.013248], [3.45743, 2.600123, 6.009663], [3.447534, 2.611064, 14.013248], [3.192408, 2.829643, 22.099985], [0.016461, -0.030908, 0.030146], [0.0, 0.0, 8.00757], [-0.021155, 0.019464, 16.006189], [2.8415, 2.8415, 8.00757], [2.832305, 2.839835, 16.003925], [-0.029174, -0.003714, 4.026818], [0.0, 0.0, 12.011355], [0.018458, 0.034283, 19.974288], [2.866324, 2.833534, 4.026132], [2.8415, 2.8415, 12.011355], [2.745265, 2.819605, 19.986552], [2.837267, 5.452474, 1.954534], [2.902697, 5.421888, 10.009463], [2.861785, 5.420336, 18.037679], [5.651869, 2.605388, 1.952702], [5.621803, 2.580388, 10.009463], [5.581317, 2.630012, 18.096415], [2.768487, 0.256116, 5.993239], [2.780303, 0.261112, 14.013248], [0.069459, 3.098486, 5.997394], [0.061197, 3.102612, 14.013248], [-0.09242, 3.113049, 22.023541], [1.402278, 1.43324, 23.89961], [1.420887, 1.420616, 31.971185], [1.416932, 1.442564, 39.922121], [4.293885, 1.417772, 24.093766], [4.262387, 1.420884, 31.970455], [4.255968, 1.444307, 39.933465], [4.04035, 1.32874, 48.278992], [1.404582, 4.197447, 23.900852], [1.420613, 4.262116, 31.971185], [1.417415, 4.282994, 39.920888], [4.276401, 4.239988, 24.137224], [4.262113, 4.262384, 31.970455], [4.256096, 4.281555, 39.931614], [4.389367, 4.079052, 48.290094], [5.767754, -0.026379, 26.015834], [5.682935, 0.000105, 33.960821], [5.701242, 0.008827, 41.905619], [2.802016, 2.807959, 26.013774], [2.841565, 2.841605, 33.960821], [2.820702, 2.85507, 41.921118], [1.431852, 1.401839, 28.020465], [1.420887, 1.420616, 35.950456], [1.423868, 1.430598, 43.934601], [4.282275, 1.399517, 27.979438], [4.262387, 1.420884, 35.951186], [4.267297, 1.43793, 43.8614], [1.439555, 4.242252, 28.017074], [1.420613, 4.262116, 35.950456], [1.433339, 4.26551, 43.935851], [4.27041, 4.244079, 27.979042], [4.262113, 4.262384, 35.951186], [4.256936, 4.268983, 43.861775], [-0.181489, 5.508616, 22.116712], [-0.000465, 5.669931, 29.983847], [6.5e-05, 5.682895, 37.940822], [-0.105862, 5.687688, 45.847142], [2.858437, 2.829146, 29.983939], [2.841435, 2.841395, 37.940822], [2.964397, 2.851748, 45.929565], [-0.009551, 0.101396, 24.022104], [0.0, 0.0, 31.97082], [0.025444, -0.033544, 39.932299], [2.861952, 2.931368, 24.016449], [2.8415, 2.8415, 31.97082], [2.863885, 2.809041, 39.926602], [2.779233, 2.831025, 0.02238], [0.004546, 0.068462, 27.999974], [0.0, 0.0, 35.950821], [0.003788, 0.096778, 43.91003], [2.837577, 2.909378, 27.998796], [2.8415, 2.8415, 35.950821], [2.860883, 2.934759, 43.89841], [2.847515, 5.720476, 26.028438], [2.841745, 5.682567, 33.960821], [2.848304, 5.705569, 41.907696], [5.696028, 2.881011, 26.037852], [5.682755, 2.841067, 33.960821], [5.695404, 2.864429, 41.907464], [2.841884, 0.08636, 22.053606], [2.846473, 0.014795, 29.991796], [2.841255, 0.000433, 37.940822], [2.842794, 0.063999, 45.846349], [0.001221, 2.856547, 29.991749], [0.000245, 2.841933, 37.940822], [-0.001279, 2.902864, 45.843205]]}}, "run_times": ["r²SCAN relaxation of a strained layer in the DFT code, 4 runs (20 atoms): 31 to 78 s each on 16 vCPUs (Intel Xeon).", "r²SCAN bands and permittivity of a strained layer in the DFT code, 2 runs (20 atoms): 42 to 79 s each on 16 vCPUs (AMD EPYC, Intel Xeon).", "r²SCAN, HSE06, dielectric-dependent hybrid and spin–orbit levels of a strained layer in the DFT code, 2 runs (20 atoms): 84 to 320 s each on 16 vCPUs (AMD EPYC, Intel Xeon).", "r²SCAN relaxation of the superlattice (120 atoms): 359 s on 16 vCPUs (Intel Xeon)."]}